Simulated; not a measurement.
{"formula": "La2Pd2In", "space_group": "Cmmm", "property": "electric field gradients and quadrupole couplings", "method": {"name": "r²SCAN", "program": "our DFT code", "known_error": "In our tests on 74 crystals, 83 quadrupole couplings of various elements lay typically 10% from the measured ones, and within 25% four times in five, though small ones can be far off."}, "notes": ["The gradients are for atoms at rest. Vzz is the tensor's principal value of largest size. A coupling is the size of eQVzz/h, for the isotope's tabulated quadrupole moment Q (Stone, IAEA, INDC(NDS)-0833, 2021).", "Spin–orbit coupling is left out, which can move the gradients at and beside In. In our tests it moved some heavy elements' by next to nothing, and Bi's in Bi₂Se₃ by over half.", "The gradient at Pd is what is left of large parts that cancel. In our repeats of gradients over 0.3 × 10²¹ V/m² that passed our other checks, our DFT code's and VASP's sizes differed by over a quarter at 3 of 36 sites of Pd and 12 of 55 of Pt."], "caution": "Some of these results are doubtful; see the notes after them.", "values": {"sites": {"La": {"Vzz_1e21_V_per_m2": -1.1, "asymmetry": 0.41, "isotope": "139La", "quadrupole_coupling_size_MHz": 5.47, "highest_NQR_line_MHz": 1.15}, "Pd": {"Vzz_1e21_V_per_m2": -15.6, "asymmetry": 0.93, "isotope": "105Pd", "quadrupole_coupling_size_MHz": 248, "highest_NQR_line_MHz": 66.5}, "In": {"Vzz_1e21_V_per_m2": -12.1, "asymmetry": 0.4, "Vzz_axis": "along b (towards a neighbouring Pd)", "isotope": "115In", "quadrupole_coupling_size_MHz": 226, "highest_NQR_line_MHz": 37.2}}}, "structure": {"cell": {"a": 4.221, "b": 15.396, "c": 3.916}, "sites": [["La", "4i", 0, 0.1328, 0], ["Pd", "4j", 0, 0.3113, 0.5], ["In", "2c", 0.5, 0, 0.5]], "relaxed_in": "r²SCAN", "starting_structure": "a calculated one from the Alexandria database"}, "ground_state": {"method": "r²SCAN", "program": "our DFT code", "energy_above_hull_meV_per_atom": 22, "magnetic_order": "none"}, "notes_on_the_results": {"notes": ["By Löwdin's projections, In's p orbital along the axis of Vzz holds 0.83 electrons, and the two across it 0.70 each on average. These counts move charge from anions to cations, so they compare only between sites with like neighbours, and to about 0.03 electron. In our tests an imbalance of under 0.2 electron followed the gradient poorly.", "At La and Pd, a coarser mesh of k-points may change the gradient by up to a quarter, or by 0.04 × 10²¹ V/m² where it is small.", "Where the asymmetry is near 1, Vzz's sign and axis say little.", "The remaining notes are on the crystal's structure and ground state.", "The crystal lies 22 meV per atom above another structure of this formula, one from the Materials Project in space group P4/mbm."]}, "run_times": {"this_property": ["Our DFT code, r²SCAN single point with electric field gradients (5 atoms, 3,234 k-points): 32 s on 16 vCPUs (Intel Xeon).", "Our DFT code, r²SCAN single point with electric field gradients (5 atoms, 1,500 k-points): 41 s on 4 vCPUs (Intel Xeon).", "Our DFT code, r²SCAN single point (5 atoms, 672 k-points): 31 s on 4 vCPUs (Intel Xeon).", "Together these used 13 vCPU-minutes."]}}